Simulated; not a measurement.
{"formula": "V2MoS6", "space_group": "C2/m", "property": "Bader charges", "method": {"name": "r²SCAN+rVV10, with Bader's analysis of the density", "program": "our DFT code", "known_error": "In our tests on over 100 crystals, our DFT code's and VASP's mean charges of an element differed by 0.01 e in the median, and by about 0.3 e at most, in perchlorates, where our DFT code's match a calculation with all the electrons."}, "notes": ["A Bader charge is not an oxidation state: in a salt it's usually smaller, and in an alloy it also counts how the atoms share the space.", "Our own script averages the atoms' charges, and gives any maximum of the density on a bond between two like atoms of a non-metal or metalloid to those atoms.", "Electrons between the atoms, as in an electride, count as an atom's unless the density has a maximum there.", "The remaining notes are on the crystal's structure and ground state.", "Without a U, r²SCAN+rVV10 can turn an insulating sulfide or selenide with moments into a metal, as r²SCAN did GaV₄S₈ in our tests, though most such metals had no gap in HSE06 either.", "r²SCAN+rVV10 can give a metal moments that are too large, or that the real one lacks, and can choose the wrong order."], "values": {"mean_charges_e": {"V": 1.56, "Mo": 1.31, "S": -0.74}, "mean_basin_volumes_Å3": {"V": 8.4, "Mo": 12.4, "S": 21.9}}, "structure": {"cell": {"a": 15.209, "b": 3.187, "c": 7.07, "beta": 110.52}, "sites": [["V", "4i", 0.346, 0, 0.6932], ["Mo", "2a", 0, 0, 0], ["S", "4i", 0.1689, 0, 0.0823], ["S", "4i", 0.1733, 0, 0.5653], ["S", "4i", 0.502, 0, 0.7438]], "relaxed_in": "r²SCAN+rVV10", "starting_structure": "a calculated one from the Alexandria database"}, "ground_state": {"method": "r²SCAN+rVV10", "program": "our DFT code", "energy_above_hull_meV_per_atom": 112, "magnetic_order": "antiferromagnetic"}, "run_times": {"this_property": ["Our DFT code, r²SCAN+rVV10 single point with Bader charges (18 atoms, 324 k-points, spin-polarised): 87 s on 16 vCPUs (AMD EPYC)."]}}